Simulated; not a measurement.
{"title": "A matched pair for the selective deposition of Mo: MoOCl₄, with no inhibitor, on Ir(111) and on SiO₂", "precursor": "MoOCl₄ [tetrachlorooxomolybdenum]", "co-reactant": "H₂ [hydrogen]", "series": ["Selective deposition: MoOCl₄ [tetrachlorooxomolybdenum], with no inhibitor, on two surfaces. The first is each member in turn, and the second is amorphous SiO₂ with 4.1 OH per nm²", "Selective deposition: each precursor, with no inhibitor, on two surfaces. The first is bare Ir(111), and the second is amorphous SiO₂ with 4.1 OH per nm²"], "method": "Plane-wave PAW DFT, on periodic slabs. Learned potentials quenched any glass and proposed the poses and paths, and r²SCAN+rVV10 refined the lowest, so it gives the structures, bond lengths and charges. The other functionals' energies are single points on those structures, with hybrids only where the slab has a gap. A lower pose or path may exist, and only a few sorts of first reaction were searched.", "known_errors": "Such calculations failed our test of whether they predict a measured selectivity. A kinetic rule, which we fixed beforehand, turned their energies into a call of growth on one surface, on the other, or with no selectivity. It was right for 22 of 50 published cases (44%), where always saying “no selectivity” is right for 25. Of the 25 selective cases it got 6 and had 3 backwards, and it called 9 of the other 25 selective. Where all the functionals agreed it was right for 19 of 38. On 24 further cases it got 11, as does that same guess. This tests the slabs, the energies and that rule together, and says nothing of any one energy's accuracy. The simpler comparisons of rates that are given here weren't tested themselves, and neither they nor the methods' agreement should be read as a forecast of whether or where a film grows. Each surface is one small, ideal patch, which is taken to stay as it is. A rate is that of the most reactive site that was found, however scarce, so a face with few such sites can seem as reactive as one with many. Steps, grain boundaries, dirt, later reactions, the precursor's decomposition in the gas and the growth of nuclei are left out, so a ratio of first steps' rates isn't a film's selectivity. This method's transition states missed our check against measurements: r²SCAN+rVV10 put 18 of 19, mostly of small molecules on silicon and metals, lower against the gas than experiments do, and was off by 0.38 eV on average (76% of their mean size, or 3.7 decades in a rate at 250 °C), and rev-vdW-DF2 by 0.30 eV (59%). A second check judged r²SCAN+rVV10's mean errors by pass marks that we fixed beforehand. Its measurements are mostly of small molecules, and its desorptions mostly of weakly bound ones, near 200 K. The 55 free-energy barriers to desorption from metals were 22% off, mostly too high, which passes, but is no better than guessing one value for all (rev-vdW-DF2 was 30% off, mostly too low, and misses). Without Au and Ag r²SCAN+rVV10's error is 32%, which would miss. The 31 on bare oxides and graphite were 18% off, which passes (rev-vdW-DF2 was 29% off, and misses). The 20 prefactors of desorption were 1.5 decades off, mostly too high, which only just passes, but is no better than guessing one value for all. The 16 free-energy barriers to a first reaction on metals were 26% off, mostly too low, which misses (rev-vdW-DF2 was 26% off, mostly too low, and misses). The 14 free-energy barriers to a layer's decomposition on metals were 51% off, mostly too high, which misses, and is no better than guessing one value for all (rev-vdW-DF2 was 50% off, and misses). The worst was four times too high, in a perfect layer that left its fragments no free site, and 3 more layers gave no value. The 10 chances that a precursor reacts at a collision were 4.2 decades off, too high in 8, which misses, and is no better than guessing one value for all (rev-vdW-DF2 was 4.0 decades off, too high in 8, and misses). About half of those references are our estimates from the dose that saturates a face, whereas the calculation is for its best site. The 12 chances that H₂ or CH₄ reacts at a collision with a metal were 1.6 decades off, too high in 12, which passes (rev-vdW-DF2 was 1.0 decades off, too high in 10, and passes). The 43 full layers' densities were 27% off, which misses. On metals the outcome was right for 42 of 43 molecules that react on heating, and 18 of 27 that leave whole, which misses. Another 5 of its slowest cases hadn't ended. No rate was checked for a precursor of Mo, Ru or Hf, on a native oxide, or for any precursor on a layer. The SiO₂ slab isn't in its lowest form. The values here count from the slab as it was prepared, unless they say otherwise.", "definitions": "Energies are electronic ones, in eV, with no zero-point term. A binding energy, a top and a reaction energy count from the surface and the molecule apart, and are negative where they lie lower. A reaction's top is its highest saddle, or what stands in for one, and its products may lie higher still. Its barrier is that top above the whole molecule's bound state, as it's given. No barrier was searched between that state and the gas or a path's start, so the desorption barrier is taken as the binding's size. A reaction's values are those of the site where its path was followed, and its product may lie lower at another. A table of the fastest reaction's rates takes each method's own fastest at each temperature. A star marks what is bound to the surface, and ·H a molecule or ligand that has taken up a hydrogen.", "rates": {"about": "Rates are by transition-state theory, from each named method's energies on r²SCAN+rVV10's structures, with a value for each temperature. The spread is the range of the methods' logarithms. rev-vdW-DF2 and optB88-vdW are close kin, so their agreement shows little. Gases are ideal, with their translation, rigid rotation, symmetry number and spin. Calculated vibrations are r²SCAN+rVV10's harmonic ones, of the whole molecule and of the surface's light atoms that it engages. A small imaginary one counts as real, and any under 50 cm⁻¹ is raised to that. Estimated vibrations come from a rule of ours, which turns a gas's rigid motions into soft vibrations and is fitted to calculated ones, so their prefactors are only typical ones. On 919 calculated states, most of them outside that fit, it misses the free energy's thermal part by 12% on average (about 13-fold in a rate at 280 °C), and by far more with bulky ligands, so it's shifted to match a like calculated state where there is one. Where H₂ meets a precursor's fragment, the estimate for a top or an added product is instead the median of the like calculated ones, which misses those by 7% on average. Every site is taken to cover 0.2 nm², to match the calculated one, to ignore its neighbours and to trap each molecule that strikes it while it's empty. Desorption follows from that by detailed balance. “At once” marks a constant over kT/h, about 10¹³ s⁻¹, where this theory fails and no spread is given. A reaction's rate is how fast an unreacted site is converted for good, if that were its only reaction. A product can fall back until its by-product leaves, or until a further step uses it up, which is assumed to take a second. Only the time that a site spends unreacted is counted, so a rate can exceed that step's. A reaction with no barrier, whose product lies below the bound molecule, is taken straight from the gas, with no wait as that molecule, so its rate is an upper limit. An H atom that splits off an arriving molecule on a metal is assumed not to return. The rate includes the wait for a molecule, so it can't exceed the collisions, and methods that all reach that limit may still differ on the barrier. Tunnelling, other conformers and a weakly bound molecule's free gliding are left out, so the spread isn't the whole error. These are single steps on an ideal face, and not rates of growth.", "celsius": [250, 400, 550], "pressures_Pa": {"precursor": 10, "co-reactant": 100}}, "surfaces": {"Ir(111)": {"is": "bare Ir(111)", "work_function_eV": {"r²SCAN+rVV10": 5.63}}, "SiO₂": {"is": "amorphous SiO₂ with 4.1 OH per nm²", "note": "This is one patch of 1.5 nm² of one glass, whose sites differ from each other and from other patches'. It has strained small rings, and hollows about 5 Å deep.", "slab's_band_edges_from_the_vacuum_eV": {"r²SCAN+rVV10": {"highest_filled": -8.15, "lowest_empty": -1.93}, "HSE06-D3(BJ)": {"highest_filled": -9.09, "lowest_empty": -1.75}}}}, "precursor_on_the_clean_surfaces": {"Ir(111)": {"cell": "1.02 nm², 64 atoms before the gas, 3×3 k-points and 570 eV", "doubts": ["Some of these results are doubtful; see the notes after them."], "whole_molecule": {"held_by": "3 bonds between its Mo and the face's Ir, 3 bonds between its Cl and the face's Ir and 1 bond between its O and the face's Ir", "shortest_distances_Å": {"its Mo to the face's Ir": 2.49, "its Cl to the face's Ir": 2.36, "its O to the face's Ir": 2.05}, "its_most_stretched_bond": "Mo–Cl, by 23%", "bader_charge_of_the_bound_molecule_e": -0.67, "binding_energy_eV": {"r²SCAN+rVV10": -3.45, "rev-vdW-DF2": -2.78, "optB88-vdW": -2.71, "spread": "0.74 eV (21%)"}, "vibrations": "calculated", "desorption": {"log10_prefactor_per_second_at_400_C": 17.8, "log10_rate_constant_per_second": {"r²SCAN+rVV10": [-14.2, -7.0, -2.5], "rev-vdW-DF2": [-7.8, -2.0, 1.5], "optB88-vdW": [-7.1, -1.6, 1.9], "spread": [7.1, 5.4, 4.4]}}}, "fastest_reaction_by_r²SCAN+rVV10_at_400_C": {"equation": "MoOCl₄ → MoOCl₃* + Cl*", "doubts": ["Some of these results are doubtful; see the notes after them."], "sort": "scission of its Mo–Cl bond", "lengths_at_its_top_Å": {"Mo–Cl, parting": 3.23}, "bader_charge_of_the_gas's_atoms_at_its_end_e": -0.73, "barrier_eV": {"r²SCAN+rVV10": 0.17, "rev-vdW-DF2": 0.18, "optB88-vdW": 0.15, "spread": "0.03 eV (18%)"}, "top_eV": {"r²SCAN+rVV10": -3.28, "rev-vdW-DF2": -2.6, "optB88-vdW": -2.56, "spread": "0.72 eV (22%)"}, "reaction_energy_eV": {"r²SCAN+rVV10": -3.64, "rev-vdW-DF2": -2.9, "optB88-vdW": -2.82, "spread": "0.82 eV (23%)"}, "vibrations": "calculated", "log10_prefactor_per_second_at_400_C": 12.9, "notes_on_the_results": {"doubts": ["By r²SCAN+rVV10 at 400 °C its product mostly falls back, so its rate rests on the assumed further step, and would be higher if that is quicker, as when its parts move apart on the metal or one of them desorbs."]}}, "log10_rate_of_the_fastest_reaction_per_site_per_second": {"r²SCAN+rVV10": [2.4, 2.0, 1.7], "rev-vdW-DF2": [1.7, 1.4, 1.2], "optB88-vdW": [1.5, 1.3, 1.1], "spread": [0.9, 0.7, 0.6]}, "notes_on_the_results": {"doubts": ["The bound molecule has a bond far longer than in the gas (Mo–Cl, by 23%), so it's only loosely called whole.", "The search for poses also met a reacted state (MoOCl₄ → MoOCl₃* + Cl*) at about -3.8 eV in r²SCAN+rVV10, below the bound molecule and every product on the surface that is given. No path to it is given, so the molecule may be held more firmly than these values and rates suggest."]}}, "SiO₂": {"cell": "1.45 nm², 101 atoms before the gas, 1×1 k-points and 540 eV", "whole_molecule": {"held_by": "1 bond between its Mo and the face's O and 1 hydrogen bond between its Cl and the face's H", "shortest_distances_Å": {"its Mo to the face's O": 2.42, "its Cl to the face's H": 2.36}, "its_most_stretched_bond": "Mo–Cl, by 4%", "bader_charge_of_the_bound_molecule_e": -0.02, "binding_energy_eV": {"r²SCAN+rVV10": -0.96, "rev-vdW-DF2": -0.78, "HSE06-D3(BJ)": -0.97, "ωB97M-V": -0.99}, "vibrations": "calculated", "desorption": {"log10_prefactor_per_second_at_400_C": 17.2, "log10_rate_constant_per_second": {"r²SCAN+rVV10": [9.2, 11.0, 12.1], "rev-vdW-DF2": [10.9, 12.3, 13.2], "optB88-vdW": [9.3, 11.0, 12.1], "HSE06-D3(BJ)": [9.0, 10.9, 12.0], "ωB97M-V": [8.9, 10.7, 11.9], "spread": [2.0, 1.6, 1.3]}}}, "fastest_reaction_by_r²SCAN+rVV10_at_400_C": {"equation": "O–H* + MoOCl₄ → O–MoOCl₃* + HCl", "doubts": ["Some of these results are doubtful; see the notes after them."], "sort": "exchange of its Cl with the face's O–H", "lengths_at_its_top_Å": {"O–Mo, forming": 3.18}, "barrier_eV": {"r²SCAN+rVV10": 0.66, "rev-vdW-DF2": 0.58, "optB88-vdW": 0.61, "HSE06-D3(BJ)": 0.63, "ωB97M-V": 0.68, "spread": "0.10 eV (15%)"}, "top_eV": {"r²SCAN+rVV10": -0.3, "rev-vdW-DF2": -0.2, "optB88-vdW": -0.33, "HSE06-D3(BJ)": -0.34, "ωB97M-V": -0.31, "spread": "0.14 eV (47%)"}, "reaction_energy_with_the_by_product_in_the_gas_eV": {"r²SCAN+rVV10": 0.03, "rev-vdW-DF2": 0.08, "optB88-vdW": -0.03, "HSE06-D3(BJ)": -0.04, "ωB97M-V": -0.06, "spread": "0.14 eV"}, "the_same_with_the_product_settled_to_a_lower_form_which_the_rates_do_not_use_eV": {"r²SCAN+rVV10": -0.5, "rev-vdW-DF2": -0.35, "optB88-vdW": -0.5, "HSE06-D3(BJ)": -0.54, "ωB97M-V": -0.63, "spread": "0.28 eV (56%)"}, "desorption_barrier_of_the_by_product_eV": {"r²SCAN+rVV10": 0.5, "rev-vdW-DF2": 0.4, "optB88-vdW": 0.44, "HSE06-D3(BJ)": 0.42, "ωB97M-V": 0.36, "spread": "0.14 eV (28%)"}, "vibrations": "calculated", "log10_prefactor_per_second_at_400_C": 13.0, "notes_on_the_results": {"doubts": ["Its top is that of an earlier step, on the one way that DFT traced back from its path's start, and another way might be lower."]}}, "log10_rate_of_the_fastest_reaction_per_site_per_second": {"r²SCAN+rVV10": [1.4, 1.0, 0.8], "rev-vdW-DF2": [0.5, 0.3, 0.2], "optB88-vdW": [1.8, 1.3, 1.0], "HSE06-D3(BJ)": [1.9, 1.4, 1.1], "ωB97M-V": [1.6, 1.1, 0.9], "spread": [1.4, 1.1, 0.9]}, "other_reactions": [{"equation": "O–H* + MoOCl₄ → O–MoCl₄(OH)*", "doubts": ["Some of these results are doubtful; see the notes after them."], "r²SCAN+rVV10": {"top_eV": -0.11, "reaction_energy_eV": -0.13}, "notes_on_the_results": {"doubts": ["At 400 °C its product mostly falls back.", "Its product is only a shoulder just past the saddle, and no settled form of it was found."]}}]}}, "co_reactant_on_the_clean_surface": {"Ir(111)": {"cell": "1.02 nm², 64 atoms before the gas, 3×3 k-points and 570 eV", "whole_molecule": {"held_by": "no bond or hydrogen bond, going by distances", "shortest_distances_Å": {"its H to the face's Ir": 3.02}, "bader_charge_of_the_bound_molecule_e": -0.01, "binding_energy_eV": {"r²SCAN+rVV10": -0.05, "rev-vdW-DF2": -0.04, "optB88-vdW": -0.05, "spread": "0.01 eV"}, "vibrations": "calculated", "desorption": {"log10_prefactor_per_second_at_400_C": 10.8, "log10_rate_constant_per_second": {"r²SCAN+rVV10": [11.3, 11.2, 11.1], "rev-vdW-DF2": [11.5, 11.4, 11.2], "optB88-vdW": [11.3, 11.2, 11.1], "spread": [0.2, 0.2, 0.1]}}}, "fastest_reaction_by_r²SCAN+rVV10_at_400_C": {"equation": "H₂ → H* + H*", "doubts": ["Some of these results are doubtful; see the notes after them."], "sort": "scission of its H–H bond", "bader_charge_of_the_gas's_atoms_at_its_end_e": -0.11, "vibrations": "calculated", "notes_on_the_results": {"doubts": ["No barrier was found on the path to its product. By r²SCAN+rVV10 at 400 °C its H could return within a second, so its rate holds only if that H is carried off."]}}, "log10_rate_of_the_fastest_reaction_per_site_per_second": {"r²SCAN+rVV10": [6.2, 6.2, 6.1], "rev-vdW-DF2": [6.2, 6.2, 6.1], "optB88-vdW": [6.2, 6.2, 6.1], "spread": [0.0, 0.0, 0.0]}}}, "co_reactant_on_what_the_precursor_leaves_at_250_C": {"SiO₂": {"the_fragment": "It's the product of O–H* + MoOCl₄ → O–MoOCl₃* + HCl. The fragment is taken as given. By r²SCAN+rVV10 at 250 °C and 10 Pa it forms at 10^1.4 s⁻¹ for each site. That first reaction has doubts of its own. An atom that is called the face's may be the fragment's.", "cell": "1.45 nm², 105 atoms before the gas, 1×1 k-points and 540 eV", "whole_molecule": {"held_by": "no bond or hydrogen bond, going by distances", "shortest_distances_Å": {"its H to the face's Cl": 3.47}, "bader_charge_of_the_bound_molecule_e": 0.0, "binding_energy_eV": {"r²SCAN+rVV10": -0.02, "rev-vdW-DF2": -0.02, "optB88-vdW": -0.03, "HSE06-D3(BJ)": -0.04, "ωB97M-V": -0.03, "spread": "0.02 eV"}, "vibrations": "calculated", "desorption": {"log10_prefactor_per_second_at_400_C": 11.1, "log10_rate_constant_per_second": {"r²SCAN+rVV10": [12.0, 11.8, 11.6], "rev-vdW-DF2": [11.9, 11.8, 11.6], "optB88-vdW": [11.9, 11.7, 11.6], "HSE06-D3(BJ)": [11.8, 11.7, 11.5], "ωB97M-V": [11.9, 11.7, 11.6], "spread": [0.2, 0.1, 0.1]}}}, "fastest_reaction_by_r²SCAN+rVV10_at_400_C": {"equation": "MoOCl₃* + H₂ → MoHOCl₂* + HCl", "sort": "transfer of its hydrogen to the fragment's Cl", "lengths_at_its_top_Å": {"H–H, parting": 0.79, "H–Cl, forming": 2.05, "Mo–H, forming": 2.06}, "barrier_eV": {"r²SCAN+rVV10": 1.24, "rev-vdW-DF2": 1.26, "optB88-vdW": 1.28, "HSE06-D3(BJ)": 1.26, "ωB97M-V": 1.21, "spread": "0.07 eV (6%)"}, "top_eV": {"r²SCAN+rVV10": 1.21, "rev-vdW-DF2": 1.24, "optB88-vdW": 1.25, "HSE06-D3(BJ)": 1.22, "ωB97M-V": 1.18, "spread": "0.07 eV (6%)"}, "reaction_energy_with_the_by_product_in_the_gas_eV": {"r²SCAN+rVV10": 1.04, "rev-vdW-DF2": 1.02, "optB88-vdW": 1.09, "HSE06-D3(BJ)": 0.84, "ωB97M-V": 0.74, "spread": "0.35 eV (34%)"}, "desorption_barrier_of_the_by_product_eV": {"r²SCAN+rVV10": 0.39, "rev-vdW-DF2": 0.35, "optB88-vdW": 0.45, "HSE06-D3(BJ)": 0.42, "ωB97M-V": 0.39, "spread": "0.10 eV (26%)"}, "vibrations": "calculated", "log10_prefactor_per_second_at_400_C": 8.9}, "log10_rate_of_the_fastest_reaction_per_site_per_second": {"r²SCAN+rVV10": [-8.8, -6.0, -4.2], "rev-vdW-DF2": [-9.0, -6.2, -4.3], "optB88-vdW": [-9.1, -6.2, -4.4], "HSE06-D3(BJ)": [-8.8, -6.0, -4.2], "ωB97M-V": [-8.5, -5.8, -4.0], "spread": [0.6, 0.4, 0.4]}, "other_reactions": [{"equation": "MoOCl₃* + H₂ → MoHCl₃(OH)*", "r²SCAN+rVV10": {"top_eV": 2.19, "reaction_energy_eV": 1.09}, "notes_on_the_results": {"doubts": ["At 400 °C its product mostly falls back."]}}]}}, "comparison": {"about": "These are calculated steps on ideal slabs, and no forecast of whether or where a film grows, even where the methods agree. A rule that we built on such steps called 22 of 50 published cases of selective deposition rightly (44%), where always saying “no selectivity” gets 25. What follows comes from the same states as the rates above. The precursor's uptake is how often an empty site gains it for at least a second. Where the bound molecule stays that long, every collision is assumed to count, less any that a calculated saddle before that state turns back. Otherwise it's the collisions times the chance of its likeliest reaction that leaves its central atom there. It has a range where a product can fall back or carry that atom off, or where the whole molecule, if it ignored its neighbours, would fill most sites but leaves within a second, as the further step that uses that state up takes a second or no time. Where r²SCAN+rVV10 has a by-product leave within that second, its calculated exit is the further step, and gives no range.", "log10_of_the_precursor's_uptake_on_Ir(111)_over_that_on_SiO₂": {"r²SCAN+rVV10": [2.7, 3.1, 3.3], "rev-vdW-DF2": [3.6, 3.8, 3.4], "optB88-vdW": [2.4, 2.8, 2.2], "spread": [1.2, 1.0, 1.2]}, "at_400_C": "By r²SCAN+rVV10, on Ir(111) the precursor binds by 3.4 eV and stays, and is assumed to be taken up at every collision, which is an upper limit, as any barrier on its way in is left out. On Ir(111) its bound state already has a bond far longer than in the gas, and so is partly reacted. On SiO₂ the precursor is taken up by reacting (O–H* + MoOCl₄ → O–MoOCl₃* + HCl), at about 10^1 s⁻¹. On SiO₂ that reaction may have an easier way than the one that is given, so the rate may be too low. Its calculated uptake is at least tenfold faster on Ir(111) by all 3 methods. It's over 1 s⁻¹ on both by all 3 methods."}, "run_times": {"about": "Measured hours of all the calculations that this pair draws on, most of which other records share. A card is a GPU.", "programs": ["dft", "dft", "PET-MAD-S 1.6.0", "simple-dftd3 1.7"], "r²SCAN+rVV10": {"core_hours": 244.26}, "rev-vdW-DF2": {"core_hours": 19.43}, "optB88-vdW": {"core_hours": 21.86}, "HSE06-D3(BJ)": {"core_hours": 8.16, "card_hours": 0.06}, "ωB97M-V": {"core_hours": 15.48, "card_hours": 0.13}, "searches, and other runs": {"core_hours": 152.05, "card_hours": 0.09}}}